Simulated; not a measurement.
{"subject": "SiGe with Sn on 6.25% of the Si sites (1.5×10²¹ cm⁻³)", "series": ["Dopants on 6.25% of the Si sites of SiGe (1.5×10²¹ cm⁻³)", "Sn on Si in SiGe"], "host": {"name": "SiGe", "space_group": "F-43m", "conventional_vectors_ang": {"a": [5.547, 0.0, 0.0], "b": [0.0, 5.547, 0.0], "c": [0.0, 0.0, 5.547]}, "about": "Its lattice was relaxed beforehand in our DFT code, with r²SCAN. It's an ordered model of an alloy whose real crystals are usually disordered.", "conduction_edge_at": "0.83 of the way from Γ to X", "valence_edge_at": "Γ"}, "cell": {"about": "One neutral dopant in a periodic cell with the undoped lattice, so the dopants form an ordered array, all of them substitutional, with no pairs, clusters or compensating defects. It doesn't show whether so much can be dissolved, or how much of it would be active in a real sample. In particular, one neutral dopant can't form a negative DX centre by taking another's electron.", "formula": "Ge16Si15Sn", "nearest_dopants_apart_ang": 9.6, "vectors_ang": [[-5.547, 5.547, 5.547], [5.547, -5.547, 5.547], [5.547, 5.547, -5.547]]}, "structure": {"method": "r²SCAN in VASP 6.6.1 (our patched build), on a k-mesh of 3×3×3, through Γ, with our own optimiser. PBEsol first relaxed 6 starts with no symmetry in a cell of 64 atoms: the dopant on its site, with its neighbours moved out or in, with a bond broken in either of two ways, and shaken. r²SCAN then relaxed the lowest few there, each with the symmetry that it nearly had, and the best once more with no symmetry and a bond stretched. The lowest, and up to three others that might be lower at this concentration, were then relaxed in this cell. A form with less symmetry is taken only if it's lower by about 0.03 eV. In r²SCAN, a dopant whose valence differs from the replaced atom's began with a moment, and unless one is given lost it, or was lower without it. A hybrid's own relaxation, which wasn't run, might trap a carrier that this leaves free.", "site": "Si site, beside 4 Ge", "point_group": "-43m", "keeps_the_site's_symmetry": true, "dopant's_move_ang": 0.0, "bonds_ang": ["Ge 2.568", "Ge 2.568", "Ge 2.568", "Ge 2.568"], "the_replaced_atom's_bonds_ang": ["Ge 2.402", "Ge 2.402", "Ge 2.402", "Ge 2.402"], "atoms_near_the_dopant_ang": ["Sn 0.000 0.000 0.000", "Ge -1.482 1.482 1.482", "Ge -1.482 -1.482 -1.482", "Ge 1.482 1.482 -1.482", "Ge 1.482 -1.482 1.482", "Si 0.003 -2.799 2.799", "Si 0.003 2.799 -2.799", "Si -2.799 0.003 2.799", "Si 2.799 2.799 -0.003", "Si 2.799 -0.003 2.799", "Si -2.799 2.799 0.003", "Si -0.003 2.799 2.799", "Si -0.003 -2.799 -2.799", "Si 2.799 0.003 -2.799", "Si 2.799 -2.799 0.003", "Si -2.799 -0.003 -2.799", "Si -2.799 -2.799 -0.003"]}, "lattice_strain": {"method": "r²SCAN in VASP 6.6.1 (our patched build): the doped cell's stress, less the undoped cell's and corrected for the plane waves' cutoff and the forces left on its atoms, over the host's stiffness. This is the strain that would free the cell, to first order, averaged over the dopant's orientations. It includes the free carriers' own effect. The bands below are at the undoped lattice, and the gap's further change is the undoped host's under this strain, in r²SCAN.", "known_error": "Against measured lattices, for 17 dopants in Si, Ge, diamond, GaAs, GaSb and two oxides, the median error in the strain over the dopants' density was 0.25 Å³, or 9%, with every sign right, which passed our check. In those oxides, Nb's in SrTiO₃ was 1% too large, and Sn's in In₂O₃ 37% too small. It has no layered host.", "mean_linear_strain_percent": 0.608, "linear_strain_over_the_dopants'_density_ang3": 4.15, "gap's_further_change_eV": 0.028}, "bands": {"method": "Each method is a self-consistent run in VASP 6.6.1 (our patched build) on the structure above, with a Gaussian smearing of 0.08 eV and no spin–orbit coupling. Our own script unfolds its orbitals by projecting them on the host's Bloch states. A doped cell's band edge is where most of the weight of the host's edge state has gone, so the dopant's own states may lie in the gap beyond it. Where the dopant splits degenerate states, an edge or valley is the mean of those that fold onto one k-point of the cell. Changes are from the same cell with no dopant, and an edge's own shift is against the mean potential at the cores of the host's atoms beyond the dopant's neighbours. A share on an atom is that of the weight within all the atoms' spheres. Carriers count as free where over half of their orbital (or 35%, if that gives a whole number of them) lies on the host's few states nearest the edge, or nearly all on its nearest dozen, and the edge itself holds some. Two filled orbitals that share one such state evenly count as one. The plane waves reach 330 eV, with the PAW files Ge_GW, Si_GW and Sn_d.", "known_error": "For 11 isovalent dopants in tetrahedral hosts and In₂O₃, HSE06's change of gap, with the lattice free, always had the measured sign, and a median error of 0.02 eV, or 18% (15 to 34% in the meta-GGAs). It missed our check on the differences between one host's dopants. In our tests on F in ZnO and Al in Si, a cutoff of 620 eV with finer grids moved the meta-GGAs' change of gap, Fermi level and mass by at most 1%. For Al in 54 atoms of Si, a finer k-mesh moved HSE06's by 3%, 1% and under 1%. The array's shape matters. For 147 dopants in two shapes of cell, scaled to one concentration, r²SCAN's change of gap differed by a median of 0.012 eV (28% of it), and for one in ten by over 0.04 eV, or more than its own size.", "HSE06, a screened hybrid": {"k_mesh": "2×2×2, shifted off Γ", "spin": "It was run without spin.", "outcome": "It gives no free carriers.", "undoped_gap_eV": 1.091, "gap_change_eV": -0.061, "conduction_edge": {"shift_eV": 0.001, "weight_kept_percent": 98, "on_the_dopant_percent": 4.2}, "valence_edge": {"shift_eV": 0.062, "weight_kept_percent": 96, "on_the_dopant_percent": 6.0}, "gap_between_the_cell's_filled_and_empty_bands_at_the_k_points_run_eV": 1.029, "next_valleys": [{"band": "conduction", "at": "L", "from_the_edge_when_undoped_eV": 0.426, "change_eV": 0.042}], "conduction_band_at_the_level_that_one_electron_for_each_dopant_would_reach": {"slope_over_the_undoped_band's": 1.01, "at_each_pair_of_k_points": [1.0, 1.01, 1.01, 1.01], "with_only_the_seven_nearest_put_down_to_the_array": 1.0, "with_the_array's_own_slowing": 0.99, "weight_kept_percent": 98, "on_the_dopant_percent": 4.0, "mostly_in_its_shell": "p", "on_the_replaced_atom_when_undoped_percent": 3.0}}, "r²SCAN, a meta-GGA": {"k_mesh": "6×6×6, shifted off Γ", "spin": "It was run without spin.", "outcome": "It gives no free carriers.", "undoped_gap_eV": 0.774, "gap_change_eV": -0.054, "conduction_edge": {"shift_eV": 0.005, "weight_kept_percent": 98, "on_the_dopant_percent": 4.1}, "valence_edge": {"shift_eV": 0.059, "weight_kept_percent": 96, "on_the_dopant_percent": 6.0}, "gap_between_the_cell's_filled_and_empty_bands_at_the_k_points_run_eV": 0.72, "next_valleys": [{"band": "conduction", "at": "L", "from_the_edge_when_undoped_eV": 0.421, "change_eV": 0.038}], "conduction_band_at_the_level_that_one_electron_for_each_dopant_would_reach": {"slope_over_the_undoped_band's": 1.01, "at_each_pair_of_k_points": [1.0, 1.01, 1.01, 1.01], "with_only_the_seven_nearest_put_down_to_the_array": 1.0, "with_the_array's_own_slowing": 0.99, "weight_kept_percent": 97, "on_the_dopant_percent": 3.9, "mostly_in_its_shell": "p", "on_the_replaced_atom_when_undoped_percent": 3.0}}, "TASK, a meta-GGA made for band gaps": {"k_mesh": "6×6×6, shifted off Γ", "spin": "It was run without spin.", "outcome": "It gives no free carriers.", "undoped_gap_eV": 1.105, "gap_change_eV": -0.061, "conduction_edge": {"shift_eV": 0.003, "weight_kept_percent": 98, "on_the_dopant_percent": 3.9}, "valence_edge": {"shift_eV": 0.064, "weight_kept_percent": 97, "on_the_dopant_percent": 5.8}, "gap_between_the_cell's_filled_and_empty_bands_at_the_k_points_run_eV": 1.044, "next_valleys": [{"band": "conduction", "at": "L", "from_the_edge_when_undoped_eV": 0.541, "change_eV": 0.03}], "conduction_band_at_the_level_that_one_electron_for_each_dopant_would_reach": {"slope_over_the_undoped_band's": 1.01, "at_each_pair_of_k_points": [1.0, 1.01, 1.01, 1.01], "with_only_the_seven_nearest_put_down_to_the_array": 1.0, "with_the_array's_own_slowing": 0.99, "weight_kept_percent": 97, "on_the_dopant_percent": 3.7, "mostly_in_its_shell": "p", "on_the_replaced_atom_when_undoped_percent": 3.0}}, "LAK, a meta-GGA made for gaps and bonding": {"k_mesh": "6×6×6, shifted off Γ", "spin": "It was run without spin.", "outcome": "It gives no free carriers.", "undoped_gap_eV": 1.112, "gap_change_eV": -0.07, "conduction_edge": {"shift_eV": 0.004, "weight_kept_percent": 98, "on_the_dopant_percent": 4.1}, "valence_edge": {"shift_eV": 0.074, "weight_kept_percent": 96, "on_the_dopant_percent": 6.7}, "gap_between_the_cell's_filled_and_empty_bands_at_the_k_points_run_eV": 1.041, "next_valleys": [{"band": "conduction", "at": "L", "from_the_edge_when_undoped_eV": 0.45, "change_eV": 0.039}], "conduction_band_at_the_level_that_one_electron_for_each_dopant_would_reach": {"slope_over_the_undoped_band's": 1.01, "at_each_pair_of_k_points": [1.0, 1.01, 1.01, 1.01], "with_only_the_seven_nearest_put_down_to_the_array": 1.0, "with_the_array's_own_slowing": 0.99, "weight_kept_percent": 97, "on_the_dopant_percent": 3.9, "mostly_in_its_shell": "p", "on_the_replaced_atom_when_undoped_percent": 3.0}}, "agreement": "The methods agree on the number of free carriers. At the undoped lattice the gap narrows in HSE06, r²SCAN, TASK and LAK."}, "run_times": ["PBEsol relaxation of a doped cell in VASP, 6 runs (64 atoms): 158 to 366 s each on 8 vCPUs (AMD EPYC, Intel Xeon).", "r²SCAN relaxation of a doped cell in VASP (64 atoms): 230 s on 16 vCPUs (AMD EPYC).", "r²SCAN relaxation of a doped cell in VASP (64 atoms): 1,050 s on 32 vCPUs (AMD EPYC).", "r²SCAN relaxation of a doped cell in VASP (32 atoms): 277 s on 8 vCPUs (AMD EPYC).", "r²SCAN stress of the doped cell in VASP (32 atoms): 388 s on 8 vCPUs (AMD EPYC).", "r²SCAN stress of the undoped cell in VASP (32 atoms): 295 s on 8 vCPUs (AMD EPYC).", "r²SCAN bands of the doped cell in VASP (32 atoms): 559 s on 8 vCPUs (AMD EPYC).", "r²SCAN bands of the undoped cell in VASP (32 atoms): 483 s on 8 vCPUs (AMD EPYC).", "TASK bands of the doped cell in VASP (32 atoms): 572 s on 8 vCPUs (AMD EPYC).", "TASK bands of the undoped cell in VASP (32 atoms): 493 s on 8 vCPUs (AMD EPYC).", "LAK bands of the doped cell in VASP (32 atoms): 608 s on 8 vCPUs (AMD EPYC).", "LAK bands of the undoped cell in VASP (32 atoms): 402 s on 8 vCPUs (AMD EPYC).", "HSE06 bands of the doped cell in VASP (32 atoms): 553 s on 16 vCPUs (AMD EPYC).", "HSE06 bands of the undoped cell in VASP (32 atoms): 467 s on 16 vCPUs (Intel Xeon)."]}